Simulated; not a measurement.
{"fragment": "CH2CCH2", "formula": "C3H4", "face": "RuAl(100)", "about": "Part of a network of reactions for the thermal atomic layer deposition of RuAl on itself. The slab was cut from the crystal at rev-vdW-DF2's lattice (a = 2.993 Å), and is 8.8 Å thick, with its lowest 57% of atoms held and Al outermost. In rev-vdW-DF2 it had the lowest surface energy of 8 endings of 5 low-index faces that aren't polar, each in its smallest cell, at chemical potentials midway between those of the film's equilibria with its two neighbouring solids. In rev-vdW-DF2's tests of this slab with Cl, CO and an adatom, a finer k-mesh than the energies' moved an energy of adsorption by up to 0.02 eV (0.9%), a wider cell (where the site was the same) by 0.02 eV (0.9%), and more held layers by 0.02 eV (1.2%), where the percentages are of those energies' mean size.", "method": "Plane-wave PAW DFT. rev-vdW-DF2 made the structures and vibrations, from starts that learned potentials proposed, and r²SCAN+rVV10, optB88-vdW and RPBE are single points on those structures. optB88-vdW is close kin to rev-vdW-DF2, so their agreement shows little, and RPBE has no dispersion, so it binds large fragments too weakly. A star marks what is adsorbed. Each fragment is alone in its cell on a clean face, where a film that grows is crowded and rough. Energies are electronic, with no zero-point energy unless they say so. The slab is Al48Ru36, with its lowest 48 atoms held, in a cell of 1.07 nm² by 25 Å, with a dipole correction. Its k-mesh is 2×2 shifted for structures and 3×3 for energies, which are extrapolated from a Gaussian smearing of 0.2 eV. Each energy had a search for lower electronic states. rev-vdW-DF2's also tested for a magnet, and the other methods have spin only where it found one. Free molecules and solids were relaxed in rev-vdW-DF2 too, in cells and meshes of their own, and each method has one cutoff for them and the slab. Atoms count as bonded within 1.22 times the sum of their covalent radii plus 0.1 Å, and hollows of different stacking aren't told apart. Wavenumbers are with the slab held still, so by the reduced mass the stretch of a bond to one of its atoms is too low, by up to about half where that atom is much the lighter.", "search": "The learned potential PET-MAD relaxed 112 starts, which were made by docking it at random sites. It then tried 64 changes to the lowest. Another learned potential relaxed 144 more starts. DFT relaxed 2 of the proposed structures.", "known_errors": ["Against 9 binding energies of H, O and small molecules on Ru, Rh and Ir, derived from measurements, the mean absolute error was 0.33 eV (29% of the mean size) in rev-vdW-DF2, 0.49 (43%) in r²SCAN+rVV10, 0.33 (29%) in optB88-vdW and 0.29 (25%) in RPBE. In rev-vdW-DF2, all of them were too strong. RPBE's error is mostly that of NH₃ and two alkanes, which it binds too weakly or not at all. In rev-vdW-DF2, 7 differences between them of over 0.2 eV (0.61 on average) were 25% off, and 100% had the right sign. So rev-vdW-DF2 missed our pass mark (0.2 eV and 25%, with differences under 50% off and 85% right in sign). Trends between faces are barely tested. No measured case had a halogen, a precursor or a large ligand, or was on Mo or a compound.", "A random 75 early fragments were searched again, about three times as hard and from another seed. In rev-vdW-DF2 that found a state over 0.1 eV lower (3% of a mean formation energy) in 6 of them, by at most 0.8 eV. The larger ones among them had had about 50 to 65 starts on PET-MAD, where later ones have 112."], "first_starts_that_became_something_else_on_PET-MAD": {"cyclo[CCH2CH2]*": 1}, "adsorption_energy_eV": {"reaction": "CH2CCH2(g) → CH2CCH2*", "rev-vdW-DF2": -1.77, "r²SCAN+rVV10": -1.72, "optB88-vdW": -1.83, "RPBE": -1.14, "range": "0.69 eV, 43% of their mean size (0.11 eV without RPBE)", "signs": "agree"}, "formation_energy_eV": {"reaction": "3 CH4(g) → CH2CCH2* + 4 H2(g)", "rev-vdW-DF2": 2.94, "r²SCAN+rVV10": 3.48, "optB88-vdW": 2.82, "RPBE": 3.71, "range": "0.89 eV, 27% of their mean size (0.66 eV without RPBE)", "signs": "agree"}, "desorption": {"about": "Whole, by detailed balance with an ideal gas, assuming that every collision sticks with no barrier, on 15 sites a nm². It may react sooner. The adsorbate's atoms vibrate harmonically on a rigid slab, with imaginary modes and those under 50 cm⁻¹ raised to that, which understates the entropy of what is loosely bound.", "°C": [200, 300, 400], "rev-vdW-DF2_zero_point_change_on_adsorbing_eV": 0.04, "free_energy_of_adsorption_at_10_Pa_eV": {"rev-vdW-DF2": [-0.46, -0.19, 0.07], "r²SCAN+rVV10": [-0.41, -0.14, 0.12], "optB88-vdW": [-0.52, -0.25, 0.02], "RPBE": [0.17, 0.44, 0.7]}, "log10_rate_constant_per_s": {"rev-vdW-DF2": [-0.8, 2.4, 4.6], "r²SCAN+rVV10": [-0.3, 2.8, 4.9], "optB88-vdW": [-1.4, 1.9, 4.1], "RPBE": [5.9, 7.9, 9.3], "range": [7.3, 6.0, 5.2], "range_without_RPBE": [1.1, 0.9, 0.8]}}, "in_rev-vdW-DF2": {"bonded": "C to 1 Al (×3)", "bonds_to_the_slab_Å": {"C1–Al(s)": [2.19], "C4–Al(s)": [2.06], "C5–Al(s)": [2.19]}, "own_bonds_Å": {"C1–H2": 1.1, "C1–H3": 1.1, "C1–C4": 1.42, "C4–C5": 1.42, "C5–H6": 1.1, "C5–H7": 1.1}, "bader_charge_e": -1.58, "bader_charges_e": {"C1": -0.5, "H2": 0.01, "H3": -0.01, "C4": -0.57, "C5": -0.5, "H6": 0.01, "H7": -0.01}, "work_function_eV": {"clean": 3.36, "with_it": 3.68}, "largest_move_of_a_slab_atom_Å": 0.23, "wavenumbers_cm-1": "144 167 217 261 328 418 530 560 664 771 893 969 988 1177 1280 1409 1418 2921 2925 2989 2991", "poses_and_their_eV_above_it_on_the_structures_mesh": [["C to 1 Al (×3)", 0.0], ["C to 1 Al (×2); C to 2 Al", 0.44]], "structure_Å": "C1 0.00 0.00 2.22; H2 -0.87 0.67 2.34; H3 0.80 0.20 2.94; C4 -0.33 -1.35 1.89; C5 0.49 -2.47 2.21; H6 -0.06 -3.41 2.34; H7 1.31 -2.34 2.94; Al(s) 0.25 0.80 0.20; Al(s) -1.44 -1.57 0.17; Al(s) 1.03 -3.12 0.20"}, "run_times": ["a search for a fragment's poses with the learned potential PET-MAD (91 atoms): 425 s on 16 vCPUs (AMD EPYC).", "relaxations with a learned potential, and not DFT (91 atoms): 12 s on one shared H100.", "rev-vdW-DF2 relaxation of a slab, 3 runs (84 to 91 atoms): 28 to 114 s each on 16 vCPUs (AMD EPYC).", "rev-vdW-DF2 single point on a slab, with a search for lower electronic states, 3 runs (84 to 91 atoms): 19 to 284 s each on 16 vCPUs (AMD EPYC).", "r²SCAN+rVV10 single point on a slab, with a search for lower electronic states, 2 runs (84 to 91 atoms): 89 to 159 s each on 16 vCPUs (AMD EPYC).", "optB88-vdW single point on a slab, with a search for lower electronic states, 2 runs (84 to 91 atoms): 42 to 77 s each on 16 vCPUs (AMD EPYC).", "RPBE single point on a slab, with a search for lower electronic states, 2 runs (84 to 91 atoms): 21 to 30 s each on 16 vCPUs (AMD EPYC).", "rev-vdW-DF2 force constants of an adsorbate by finite differences in the DFT code, 2 runs (91 atoms): 371 to 474 s each on 16 vCPUs (AMD EPYC)."]}